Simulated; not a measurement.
{"formula": "IrPd5", "space_group": "Cmmm", "property": "Mössbauer parameters", "of": {"nucleus": "193Ir"}, "method": {"name": "r²SCAN", "program": "our DFT code", "known_error": "In our tests its isomer shifts missed 7 measured ones by 0.12 mm/s on average, of a range of 2.5, but none was in an alloy."}, "notes": ["The parameters are for atoms at rest. They are calculated with harder PAW data than usual. Velocities are for the γ ray of 73 keV. The splitting has the sign of eQVzz, for the ground level's tabulated quadrupole moment Q of +751 mb (Stone, IAEA, INDC(NDS)-0833, 2021).", "The hyperfine field rests on the calculated magnetic order, leaves out its orbital and dipolar parts, which can be as large, and isn't given as a value. It has hardly been tested at this nucleus, and may be several times off.", "The isomer shift is against Ir metal, from the density at the nucleus by a straight line that is fitted to the measured shifts of 7 sites. So few sites make the known error itself unsure, and five of them are complex ions, which we calculated in salts of our own choice. We have compared this nucleus's splitting with measurement in only one oxide, where they agreed.", "Spin–orbit coupling is left out, which can move the gradients at and beside Ir. In our tests it moved some heavy elements' by next to nothing, and Bi's in Bi₂Se₃ by over half.", "The gradients are those of the magnetic state, whose order, uneven filling of the orbitals or slight distortion can give a site a gradient or an asymmetry that the structure's symmetry forbids.", "In our repeats, our DFT code's and VASP's largest splittings of this nucleus differed by over a quarter in 8 of 34 crystals.", "The remaining notes are on the crystal's structure and ground state.", "The magnetic orders were compared without spin–orbit coupling, which is strong on Ir, and can change which is lowest."], "caution": "The crystal's structure or ground state is in some doubt; see the notes after the results.", "structure": {"cell": {"a": 3.913, "b": 11.666, "c": 3.886}, "sites": [["Ir", "2a", 0, 0, 0], ["Pd", "2c", 0.5, 0, 0.5], ["Pd", "4i", 0, 0.3355, 0], ["Pd", "4j", 0, 0.164, 0.5]], "relaxed_in": "r²SCAN", "starting_structure": "a guess, made by putting other elements into a known structure and scaling its cell"}, "values": {"sites": {"Ir": {"isomer_shift_mm_per_s": 0.0, "contact_hyperfine_field_T": null}}}, "ground_state": {"method": "r²SCAN", "program": "our DFT code", "energy_above_hull_meV_per_atom": 100, "magnetic_order": "ferromagnetic", "kind_of_order_is_decided_in_this_method": false}, "notes_on_the_results": {"notes": ["At Ir, a coarser mesh of k-points changes the quadrupole splitting by 0.02 mm/s.", "At Ir the calculation gives a contact hyperfine field of −18.3 T, counted as positive along the crystal's net spin moment.", "By Löwdin's projections, Ir's d orbitals hold 7.89 electrons, and dxy + dx²−y² − (dxz + dyz)/2 − dz² is 0.00, with z along the axis of Vzz. These counts move charge from anions to cations, so they compare only between sites with like neighbours, and to about 0.03 electron. A positive imbalance makes Vzz more positive, but uneven p orbitals, which aren't counted, often outweigh it.", "The remaining notes are on the crystal's structure and ground state.", "The magnetic order is undecided, since the lowest states are too close to rank with confidence. DFT often gives a metal weak moments that the real one lacks, so this one's may not be real.", "Spin–orbit coupling takes the ground state's largest spin moment from 0.62 to 0.22 μB."]}, "run_times": {"this_property": ["Our DFT code, r²SCAN single point with electric field gradients, 2 runs (6 atoms, spin-polarised, 800 eV cutoff): 1.8 min (2,112 k-points) and 3.9 min (4,500 k-points) on 16 vCPUs (AMD EPYC).", "Our DFT code, r²SCAN single point (6 atoms, 972 k-points, spin-polarised): 1.7 min on 4 vCPUs (AMD EPYC).", "Together these used 97 vCPU-minutes."]}}